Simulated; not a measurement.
{"formula": "Na2SeO4", "space_group": "Cmcm", "property": "effective masses", "method": {"name": "r²SCAN without spin–orbit coupling or phonons, as the bare bands' conductivity masses, averaged over each edge's carriers at 300 K", "program": "The DFT code and BoltzTraP2 26.3.1", "known_error": "We have no test on bands as narrow as its holes', whose masses depend strongly on the functional, and whose real carriers often hop as small polarons, while in our tests the electrons' masses of 12 semiconductors were 8% off HSE06's."}, "notes": ["A carrier's mass is the harmonic mean over directions.", "The distance to the next band is the least at one k-point, among the states within 0.1 eV of the edge.", "Coordinates of k are in the reciprocal axes of the conventional cell.", "The remaining notes are on the crystal's structure and ground state.", "The gap in r²SCAN is typically 20 to 30% too narrow, by our tests."], "values": {"electron_mass_mₑ": 0.56, "electron_masses_by_direction_mₑ": {"along a": 0.52, "along b": 0.57, "along c": 0.6}, "electron_density_of_states_mass_mₑ": 0.55, "effective_density_of_conduction_states_at_300_K_per_cm3": 1e+19, "conduction_bottom_at": "Γ", "distance_to_the_next_conduction_band_eV": 1.52, "hole_mass_mₑ": 3.7, "hole_masses_by_direction_mₑ": {"along a": 2.4, "along c": 3.9, "along b": 7.8}, "hole_density_of_states_mass_mₑ": 3.8, "effective_density_of_valence_states_at_300_K_per_cm3": 1.9e+20, "valence_top_at": "zone-boundary point k = (0, 1, 0)", "distance_to_the_next_valence_band_eV": 0.19}, "structure": {"cell": {"a": 5.896, "b": 9.203, "c": 7.067}, "sites": [["Na", "4a", 0, 0, 0], ["Na", "4c", 0, 0.3151, 0.25], ["Se", "4c", 0, 0.6485, 0.25], ["O", "8f", 0, 0.2482, 0.5617], ["O", "8g", 0.2261, 0.5417, 0.25]], "relaxed_in": "r²SCAN", "starting_structure": "a guess, made by putting other elements into another crystal's structure, and relaxing or resizing it with learned potentials"}, "ground_state": {"method": "r²SCAN", "program": "dft", "energy_above_hull_meV_per_atom": 16, "magnetic_order": "none"}, "notes_on_the_results": {"notes": ["The remaining notes are on the crystal's structure and ground state.", "The crystal lies 16 meV per atom above another structure of this formula, a measured one (COD 2106359) in space group Fddd."]}, "run_times": {"this_property": ["r²SCAN single point with band energies (14 atoms, 48 k-points, bands at 60 k-points): 6 s on 4 vCPUs (AMD EPYC).", "r²SCAN single point with band energies, 4 runs (14 atoms, 48 k-points): from 5 s (bands at 99 k-points) to 18 s (bands at 320 k-points) on 16 vCPUs, summing to 41 s.", "BoltzTraP2, band interpolation and Boltzmann transport (14 atoms, 7 bands, 332 irreducible k-points): 6 s on 4 vCPUs (Intel Xeon).", "Together these used 12 vCPU-minutes."]}}